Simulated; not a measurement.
{"formula": "Na5LiMn2(CO3)2(PO4)2", "space_group": "Pm", "property": "band gap", "method": {"name": "HSE06, without phonons or spin–orbit coupling", "program": "dft"}, "notes": ["Whether the gap is direct is judged in the zone of the magnetic cell, which is twice as large as the crystal's primitive cell and folds its bands.", "Excitations within a partly filled d shell can absorb light far below this gap.", "The remaining notes are on the crystal's structure and ground state.", "r²SCAN+U can choose the wrong magnetic order, or give one to a crystal that really has none."], "values": {"band_gap_eV": 5.06, "gap_type": "indirect", "least_direct_gap_eV": 5.09, "sizes_of_the_largest_moments_within_atomic_spheres_μB": {"Mn": 4.21}}, "structure": {"cell": {"a": 5.081, "b": 6.744, "c": 8.894, "beta": 90.98}, "sites": [["Na", "1a", 0, 0, 0], ["Na", "2c", 0.0194, 0.2515, 0.6626], ["Na", "2c", 0.5102, 0.2502, 0.1696], ["Li", "1b", 0.5349, 0.5, 0.8069], ["Mn", "1a", 0.5419, 0, 0.5549], ["Mn", "1b", 0.9876, 0.5, 0.282], ["C", "1a", 0.4987, 0, 0.8541], ["C", "1b", 0.0492, 0.5, 0.9629], ["P", "1a", 0.054, 0, 0.3267], ["P", "1b", 0.4742, 0.5, 0.5084], ["O", "1a", 0.2929, 0, 0.7671], ["O", "1a", 0.3587, 0, 0.3422], ["O", "1a", 0.4744, 0, 0.9974], ["O", "1a", 0.7279, 0, 0.7945], ["O", "1a", 0.9406, 0, 0.4858], ["O", "1b", 0.1495, 0.5, 0.8311], ["O", "1b", 0.1705, 0.5, 0.4909], ["O", "1b", 0.2064, 0.5, 0.079], ["O", "1b", 0.59, 0.5, 0.3494], ["O", "1b", 0.7977, 0.5, 0.9799], ["O", "2c", 0.5609, 0.3186, 0.6027], ["O", "2c", 0.9664, 0.1837, 0.235]], "relaxed_in": "r²SCAN+U (U = 1.7 eV on Mn)", "starting_structure": "a calculated one from the Materials Project"}, "ground_state": {"method": "r²SCAN+U", "program": "dft", "energy_above_hull_meV_per_atom": 12, "band_gap_eV": 4.0, "magnetic_order": "antiferromagnetic"}, "notes_on_the_results": {"on_the_method": {"known_error": "We have no test on such salts of divalent manganese, and in our tests on ten ionic halides without moments, to which it gave 4 to 6 eV, HSE06 was 1.1 to 2.6 eV narrower than the measured band gap."}}, "run_times": {"this_property": ["HSE06 single point with band energies (52 atoms, 12 k-points, bands at 4 k-points, spin-polarised): 2.0 min on 32 vCPUs (Intel Xeon)."]}}